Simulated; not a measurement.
{"formula": "BaAl2Sb2O7", "space_group": "R32", "property": "lattice thermal conductivity", "of": {"temperature_K": 300}, "method": {"name": "the phonons' Boltzmann equation with three-phonon, four-phonon and isotope scattering, and wave-like tunnelling between branches, on forces from r²SCAN", "program": "The DFT code, phono3py 4.13 and FourPhonon 1.3, with our own scripts for the force constants", "known_error": "In our test of r²SCAN near 300 K on 44 crystals that are bonded in three dimensions, it lay typically 13% above single crystals' measured values and 50% above polycrystals', and one in ten was off by a factor of 2."}, "notes": ["The crystal is taken as perfectly ordered, and any mixing of its elements on one kind of site, as in a solid solution, would usually lower the conductivity, and greatly if their masses differ widely.", "The conductivity is a mean over directions, for the perfect lattice as it is at 0 K, whether or not that survives to this temperature.", "The force constants were fitted to the forces in 118 randomly displaced supercells, with Born charges found by perturbation theory with r²SCAN.", "The strongest bonds set the cubic forces' share, which says little of a loosely held atom.", "The carriers' medians are weighted by the heat that each mode carries, and that of the free path needn't be the product of the other two. These medians follow whichever modes still carry the heat, so more scattering can raise them.", "Branches are counted from the lowest at each wavevector.", "The phonons' mesh has 729 wavevectors, and a listed mode's share of the heat is that of all its equivalent wavevectors together. The modes nearest Γ also stand for the longer waves that the mesh misses, so their shares, and those of the lowest frequencies, depend on the mesh.", "Tunnelling between branches is in the conductivity, and is left out of the shares of the heat and of the medians.", "The grains' walls are taken to scatter every phonon. The values by axis within one grain have the bulk crystal's tunnelling.", "An element's sites are numbered in the order in which the structure lists them.", "Wavevectors q are in the reciprocal axes of the conventional cell.", "The values leave out spin–orbit coupling.", "The remaining notes are on the crystal's structure and ground state.", "The gap in r²SCAN is typically 20 to 30% too narrow, by our tests."], "values": {"conductivity_W_per_m_K": 2.8, "conductivity_by_axis_W_per_m_K": {"a": 3.2, "b": 3.2, "c": 2.1}, "isotopically_pure_conductivity_W_per_m_K": 2.8, "conductivity_in_100_nm_grains_W_per_m_K": 2.2, "conductivity_by_axis_within_one_100_nm_grain_W_per_m_K": {"a": 2.5, "b": 2.5, "c": 1.5}, "frequency_below_which_heat_is_carried_in_100_nm_grains_cm-1": {"50%": 52, "90%": 180}, "percent_of_heat_by_the_lowest_three_branches_in_100_nm_grains": 63, "lattice_thermal_diffusivity_mm2_per_s": 1.6, "isochoric_heat_capacity_MJ_per_m3_K": 1.78, "heat_carriers": {"median_free_path_nm": 16, "median_speed_km_per_s": 2.1, "median_lifetime_ps": 7.5, "percent_of_heat_capacity_that_carries_half_the_heat": 1.8}, "frequency_below_which_heat_is_carried_cm-1": {"50%": 46, "90%": 133}, "percent_of_heat_by_frequency_cm-1": {"0 to 50": 57, "50 to 100": 31, "100 to 150": 4, "150 to 200": 2, "200 to 250": 2, "250 to 300": 1, "over 300": 4}, "percent_of_heat_by_branch": {"1": 23, "2": 29, "3": 19, "4": 5, "5": 7, "6": 3, "7 to 36": 15}, "modes_that_carry_the_most_heat": [{"branch": 2, "at": "q = (1/9, 0, 0)", "equivalent_wavevectors": 6, "frequency_cm-1": 22, "speed_km_per_s": 2.6, "lifetime_ps": 62, "percent_of_heat": 5.3}, {"branch": 3, "at": "q = (1/9, 0, 0)", "equivalent_wavevectors": 6, "frequency_cm-1": 40, "speed_km_per_s": 4.7, "lifetime_ps": 15, "percent_of_heat": 4.3}, {"branch": 3, "at": "q = (0, 1/9, 1/3)", "equivalent_wavevectors": 6, "frequency_cm-1": 41, "speed_km_per_s": 4.4, "lifetime_ps": 13, "percent_of_heat": 2.6}, {"branch": 1, "at": "q = (1/9, 0, 1/3)", "equivalent_wavevectors": 6, "frequency_cm-1": 22, "speed_km_per_s": 2.7, "lifetime_ps": 34, "percent_of_heat": 2.6}, {"branch": 2, "at": "q = (1/9, 0, 1/3)", "equivalent_wavevectors": 6, "frequency_cm-1": 23, "speed_km_per_s": 2.4, "lifetime_ps": 38, "percent_of_heat": 2.4}, {"branch": 3, "at": "q = (0, 0, 1/3)", "equivalent_wavevectors": 2, "frequency_cm-1": 20, "speed_km_per_s": 4.3, "lifetime_ps": 54, "percent_of_heat": 2.3}, {"branch": 1, "at": "q = (0, 1/9, 1/3)", "equivalent_wavevectors": 6, "frequency_cm-1": 22, "speed_km_per_s": 2.5, "lifetime_ps": 31, "percent_of_heat": 2.1}, {"branch": 3, "at": "q = (1/9, 0, 1/3)", "equivalent_wavevectors": 6, "frequency_cm-1": 41, "speed_km_per_s": 4.2, "lifetime_ps": 11, "percent_of_heat": 2.0}], "heat_capacity_weighted_anharmonic_linewidth_percent_of_frequency": 2.1, "cubic_forces_at_classical_thermal_displacements_percent_of_harmonic": 16, "four_phonon_percent_of_heat_carrying_phonons_scattering": 15, "tunnelling_percent_of_conductivity": 6}, "structure": {"cell": {"a": 5.461, "c": 24.014}, "sites": [["Ba", "3a", 0, 0, 0], ["Al", "6c", 0, 0, 0.4286], ["Sb", "6c", 0, 0, 0.2205], ["O", "3b", 0, 0, 0.5], ["O", "18f", -0.0001, 0.5899, 0.0691]], "relaxed_in": "r²SCAN", "starting_structure": "a calculated one from the Materials Project"}, "ground_state": {"method": "r²SCAN", "program": "dft", "energy_above_hull_meV_per_atom": 2, "magnetic_order": "none"}, "notes_on_the_results": {"notes": ["The conductivity would be 18% higher without four-phonon scattering, and 1% lower in the relaxation-time approximation.", "Our own correction for the longest sound waves, which phono3py's mesh samples poorly, gives 11% of the conductivity.", "Tunnelling isn't calculated again for the mean values without four-phonon scattering, with one isotope of each element and in grains, but is held at 0.17 W/(m K).", "By the fitted force constants, the lowest optical mode at Γ is 50 cm⁻¹, moving the atoms mostly perpendicular to c, with 63% of its kinetic energy on Sb and 28% on O (27% on O2); and the lowest mode of the waves that double the cell, at q = (0, 0, 3/2), is 30 cm⁻¹, moving the atoms mostly perpendicular to c, with 54% of its kinetic energy on Sb, 21% on O (21% on O2) and 17% on Ba. Under 40 cm⁻¹ the fit can be off by tens of cm⁻¹, and can hide a weak instability.", "A separate calculation of its harmonic spectrum, by frozen waves, found no imaginary mode at its own wavevectors."]}, "run_times": {"this_property": ["Drawing of randomly displaced supercells: 2 s on 4 vCPUs (AMD EPYC).", "r²SCAN single point, 62 runs: from 15 s (36 atoms, 2×2×2 k-mesh) to 35 s (36 atoms, 12 k-points) on 4 vCPUs (AMD EPYC), summing to 22 min.", "r²SCAN single point, 60 runs: from 6 s (48 atoms, 2×2×2 k-mesh) to 20 s (60 atoms, 2×2×2 k-mesh) on 16 vCPUs (AMD EPYC), summing to 10 min.", "r²SCAN DFPT permittivity and Born charges with their ground state (12 atoms, 49 k-points, further k-points of its own for the field's response): 13 s on 16 vCPUs (Intel Xeon).", "phono3py and FourPhonon, phonon Boltzmann transport with three-phonon scattering and randomly sampled four-phonon processes, after a fit of force constants to given forces (12 atoms, 729 three-phonon q-points): 3.9 min on 16 vCPUs (AMD EPYC).", "Together these used 5.3 vCPU-hours."]}}